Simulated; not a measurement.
{"formula": "ScHf2Co3", "space_group": "P4/mmm", "property": "Bader charges", "method": {"name": "r²SCAN, with Bader's analysis of the density", "program": "our DFT code", "known_error": "In our tests on over 100 crystals, our DFT code's and VASP's mean charges of an element differed by 0.01 e in the median, and by about 0.3 e at most, in perchlorates, where our DFT code's match a calculation with all the electrons."}, "notes": ["Sites are numbered by element in the order of the structure's list, and are given only where an element's atoms differ by 0.05 e or more.", "A Bader charge is not an oxidation state: in a salt it's usually smaller, and in an alloy it also counts how the atoms share the space.", "Our own script averages the atoms' charges, and gives any maximum of the density on a bond between two like atoms of a non-metal or metalloid to those atoms.", "Electrons between the atoms, as in an electride, count as an atom's unless the density has a maximum there.", "The values leave out spin–orbit coupling.", "The remaining notes are on the crystal's structure and ground state.", "r²SCAN can give a metal moments that are too large, or that the real one lacks, and can choose the wrong order."], "structure": {"cell": {"a": 3.16, "c": 9.502}, "sites": [["Sc", "1a", 0, 0, 0], ["Hf", "2g", 0, 0, 0.3317], ["Co", "1d", 0.5, 0.5, 0.5], ["Co", "2h", 0.5, 0.5, 0.1752]], "relaxed_in": "r²SCAN", "starting_structure": "a calculated one from the Alexandria database"}, "values": {"mean_charges_e": {"Sc": 1.47, "Hf": 1.37, "Co": -1.41}, "charges_of_unlike_sites_e": {"Co1": -1.32, "Co2": -1.45}, "mean_basin_volumes_Å3": {"Sc": 10.9, "Hf": 13.9, "Co": 18.7}}, "ground_state": {"method": "r²SCAN", "program": "our DFT code", "energy_above_hull_meV_per_atom": 0, "magnetic_order": "ferromagnetic"}, "run_times": {"this_property": ["Our DFT code, r²SCAN single point with Bader charges (6 atoms, 968 k-points, spin-polarised): 64 s on 4 vCPUs (AMD EPYC)."]}}